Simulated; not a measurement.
{"formula": "K2Li2GeO4", "space_group": "P-1", "property": "spin–orbit splittings at the band edges", "method": {"name": "r²SCAN with spin–orbit coupling", "program": "dft", "known_error": "In our tests on 11 semiconductors with no atom heavier than tellurium, r²SCAN's split-off energies were typically 5% under the measured ones (in Carrier and Wei, arXiv:cond-mat/0403409), while its gaps are usually too narrow, and its spin splittings have had only one test against measurement (Sakano et al., arXiv:1205.3005)."}, "notes": ["The bands, and so the gap, were made self-consistent with spin–orbit coupling, with no atom moved.", "The crystal has an inversion, which with time reversal keeps every level twofold, so no band's spins are split.", "Coordinates of k are in the reciprocal axes of the conventional cell.", "The remaining notes are on the crystal's structure and ground state.", "The gap in r²SCAN is typically 20 to 30% too narrow, by our tests."], "structure": {"cell": {"a": 5.513, "b": 5.659, "c": 8.49, "alpha": 82.73, "beta": 72.33, "gamma": 83.05}, "sites": [["K", "2i", 0.0284, 0.1524, 0.2689], ["K", "2i", 0.2837, 0.7269, 0.0247], ["Li", "2i", 0.1947, 0.5921, 0.4192], ["Li", "2i", 0.4245, 0.1856, 0.4392], ["Ge", "2i", 0.3523, 0.311, 0.735], ["O", "2i", 0.1269, 0.3598, 0.6197], ["O", "2i", 0.2238, 0.1967, 0.9389], ["O", "2i", 0.3907, 0.8723, 0.3905], ["O", "2i", 0.4973, 0.4286, 0.2687]], "relaxed_in": "r²SCAN", "starting_structure": "a guess, made by putting other elements into another crystal's structure, and relaxing or resizing it with learned potentials"}, "values": {"r²SCAN_gap_without_the_coupling_eV": 4.32, "r²SCAN_gap_with_the_coupling_eV": 4.32, "valence_top_at": "near k = (0.02, 0.44, −0.04)", "conduction_bottom_at": "Γ", "valence_spin_splitting_meV": 0, "valence_spin_splitting_coefficient_α_eV_Å": 0, "conduction_spin_splitting_meV": 0, "conduction_spin_splitting_coefficient_α_eV_Å": 0}, "ground_state": {"method": "r²SCAN", "program": "dft", "energy_above_hull_meV_per_atom": 2, "magnetic_order": "none"}, "notes_on_the_results": {"notes": ["Without the coupling, neither edge is a threefold level that lies clear of the other bands, so no split-off energy is given."]}, "run_times": {"this_property": ["r²SCAN+SOC single point with band energies (18 atoms, 48 k-points, with a search for the band edges over many further k-points): 18 s on 16 vCPUs (AMD EPYC)."]}}